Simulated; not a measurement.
{"formula": "CsAgPSe3", "space_group": "P2_1/c", "property": "electric field gradients and quadrupole couplings", "method": {"name": "r²SCAN+rVV10", "program": "dft", "known_error": "In our tests on 74 crystals, 83 quadrupole couplings of various elements lay typically 10% from the measured ones, and within 25% four times in five, though small ones can be far off."}, "notes": ["The gradients are for atoms at rest. Vzz is the tensor's principal value of largest size. A coupling is the size of eQVzz/h, for the isotope's tabulated quadrupole moment Q (Stone, IAEA, INDC(NDS)-0833, 2021). A site's number counts its element's sites in the structure's order.", "The remaining notes are on the crystal's structure and ground state.", "r²SCAN+rVV10 puts Cu's and Ag's filled d levels too high, so such a compound's gap is typically 0.6 to 1.1 eV too narrow, and can close."], "caution": "Some of these results are doubtful; see the notes after them.", "structure": {"cell": {"a": 6.784, "b": 12.468, "c": 10.251, "beta": 125.39}, "sites": [["Cs", "4e", 0.2425, 0.1676, 0.4877], ["Ag", "4e", 0.1801, 0.561, 0.639], ["P", "4e", 0.3468, 0.5409, 0.3834], ["Se", "4e", 0.0672, 0.0829, 0.7469], ["Se", "4e", 0.2379, 0.6808, 0.457], ["Se", "4e", 0.4926, 0.5922, 0.2514]], "relaxed_in": "r²SCAN+rVV10", "starting_structure": "a calculated one from the Materials Project"}, "values": {"sites": {"Cs": {"Vzz_1e21_V_per_m2": 5.98, "asymmetry": 0.86, "Vzz_axis": "at 64° to its shortest bond (to Se)", "isotope": "133Cs", "quadrupole_coupling_size_MHz": 0.496, "highest_NQR_line_MHz": 0.098}, "Ag": {"Vzz_1e21_V_per_m2": 17.1, "asymmetry": 0.26}, "P": {"Vzz_1e21_V_per_m2": -0.24, "asymmetry": 0.6}, "Se1": {"Vzz_1e21_V_per_m2": 44.7, "asymmetry": 0.38}, "Se2": {"Vzz_1e21_V_per_m2": 43.9, "asymmetry": 0.48}, "Se3": {"Vzz_1e21_V_per_m2": 44.0, "asymmetry": 0.47}}}, "ground_state": {"method": "r²SCAN+rVV10", "program": "dft", "energy_above_hull_meV_per_atom": 0, "magnetic_order": "none"}, "notes_on_the_results": {"notes": ["Where the asymmetry is near 1, Vzz's sign and axis say little."]}, "run_times": {"this_property": ["r²SCAN+rVV10 single point with electric field gradients (24 atoms, 60 k-points): 23 s on 16 vCPUs (AMD EPYC)."]}}